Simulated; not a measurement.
{"formula": "Mg2Pd5Cu", "space_group": "Pbam", "property": "Bader charges", "method": {"name": "r²SCAN, with Bader's analysis of the density", "program": "our DFT code", "known_error": "In our tests on over 100 crystals, our DFT code's and VASP's mean charges of an element differed by 0.01 e in the median, and by about 0.3 e at most, in perchlorates, where our DFT code's match a calculation with all the electrons."}, "notes": ["Sites are numbered by element in the order of the structure's list, and are given only where an element's atoms differ by 0.05 e or more.", "A Bader charge is not an oxidation state: in a salt it's usually smaller, and in an alloy it also counts how the atoms share the space.", "Our own script averages the atoms' charges, and gives any maximum of the density on a bond between two like atoms of a non-metal or metalloid to those atoms.", "Electrons between the atoms, as in an electride, count as an atom's unless the density has a maximum there."], "values": {"mean_charges_e": {"Mg": 1.61, "Pd": -0.67, "Cu": 0.12}, "charges_of_unlike_sites_e": {"Pd1": -0.7, "Pd2": -0.72, "Pd3": -0.61}, "mean_basin_volumes_Å3": {"Mg": 5.3, "Pd": 19.1, "Cu": 12.1}}, "structure": {"cell": {"a": 5.385, "b": 10.525, "c": 4.168}, "sites": [["Mg", "4g", 0.173, 0.1351, 0], ["Pd", "2b", 0, 0, 0.5], ["Pd", "4g", 0.1778, 0.3903, 0], ["Pd", "4h", 0.0969, 0.7422, 0.5], ["Cu", "2d", 0, 0.5, 0.5]], "relaxed_in": "r²SCAN", "starting_structure": "a calculated one from the Alexandria database"}, "ground_state": {"method": "r²SCAN", "program": "our DFT code", "energy_above_hull_meV_per_atom": 14, "magnetic_order": "none"}, "run_times": {"this_property": ["Our DFT code, r²SCAN single point with Bader charges (16 atoms, 378 k-points): 17 s on 16 vCPUs (AMD EPYC)."]}}